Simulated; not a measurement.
{"material": "amorphous SiO₂/largely crystalline HfO₂ with an oxide layer of 75% Ga and 25% Pr", "family": "dipole layers between amorphous silica and largely crystalline hafnia", "design": {"dopant": "Ga", "codopant": "Pr", "share": 25}, "added_cations_1e14_per_cm2": {"Ga": 5.44, "Pr": 1.81}, "method": "Learned potentials made this structure. NEP89 quenched the two films, and PET-MAD relaxed them, and then, with every mass set to 25 u, melted the middle of the stack at 5000 K, held it at 3200 K for 4.5 ps, cooled it to 1400 K in 9 ps and then to 100 K, and relaxed it. r²SCAN in our DFT code at 500 eV (PAW, Γ point, dipole correction) then relaxed it for up to 12 steps, towards 0.12 eV/Å. Atoms tagged 0 stayed where the potentials put them, and those tagged 2 moved as one body. The undoped stacks' and crystalline oxides' values were calculated beforehand in our DFT code, with the same PAW files. A threshold shift is the vacuum step of a blank, which is the same stack with a layer of HfO₂, less this stack's. The learned potential is poor for open 4f shells, so it melted La in place of Pr, and only the DFT relaxation tells the two apart. There Pr is trivalent, with its 4f electrons held in the core, so their levels are left out of the gap.", "check_against_measurements": "This method missed its check: for six elements, differences between mean shifts were 0.32 V off, where 0.25 was allowed and predicting no change gives 0.44. That supports a large change's direction, and not its size. The other quantities are unchecked. No measured shift was compared for Ga. No measured shift was compared for Pr.", "limits": "There is no silicon channel, gate metal or fixed charge, and the layer was put at the interface by hand. The potentials have no explicit long-range electrostatics. PET-MAD's energies favour large dipoles more than r²SCAN's do, so it probably exaggerates differences between layers. The slab's free faces can set its gap. The melt's height is fixed by an assumed volume for each oxide, which the added thickness mostly repeats.", "note": "This is one small glass. Its step scatters from glass to glass by 0.6 to 1.2 V, depending on the layer, so only the mean of many is a prediction. A state's shares are as our DFT code divides it among the atoms, and another division would give other shares.", "caution": "Some of these results are doubtful; see the notes after them.", "zero_of_the_shifts": "The blank only adds HfO₂ to HfO₂, which should shift nothing, yet its vacuum step lies 0.26 ± 0.05 V from that of the stack with no layer, for an unknown cause. So the zero of these shifts is unsure by about that much, and those from the blank were mostly more negative than the measured ones. This layer's mean shift is negative from the blank and positive from the stack with no layer, so the calculation doesn't show which way it moves a threshold.", "threshold_shift_of_all_cells_V": {"mean": -0.034, "standard_error": 0.068, "cells": 127, "mean_from_the_stack_with_no_layer": 0.227}, "r2SCAN": {"vacuum_step_hafnia_less_silica_eV": -1.628, "slab_gap_eV": 3.557, "highest_filled_state_shares": {"O": 0.95, "Si": 0.02, "Hf": 0.01, "Ga": 0.02, "Pr": 0.0}, "lowest_empty_state_shares": {"O": 0.57, "Si": 0.04, "Hf": 0.08, "Ga": 0.27, "Pr": 0.05}, "threshold_shift_V": -0.148, "largest_force_left_eV_per_angstrom": 0.102, "dopants": {"Ga": {"effective_coordination_number": 3.86, "oxygen_bond_angstrom": 1.847, "share_of_its_oxygens_on_Si": 0.55, "share_of_its_oxygens_on_Hf": 0.4}, "Pr": {"effective_coordination_number": 5.62, "oxygen_bond_angstrom": 2.464, "share_of_its_oxygens_on_Si": 0.58, "share_of_its_oxygens_on_Hf": 0.58}}, "Si_O_Si_bridges": 40, "oxygens_on_one_Si": 17, "O_O_bonds": 0}, "structure_from_the_learned_potentials": {"cell_angstrom": [10.5, 10.5, 29.0], "elements": "O O Si O Si Si Si O O O O Si O O O O O O O Si O Si O Si O Si Si O O Si O Si O O O O O Si O O Si O Si Si O O Si O O O O Si Si O O O Si O Si O O O O O O O O Si O Si Si O O O O O Hf O O Hf Hf Hf O O Hf O O O O O Hf O O Hf Hf Hf Hf O O O O O Hf O Hf O O O Hf O O O O O O O Hf Hf Hf Hf Hf O Hf Hf O O O O O O Hf O O Hf O O O Hf O O Hf O O O O O Ga O Ga O O Pr O Ga Ga Ga Pr O Ga O O O O O", "tags": "10101110010010010110101010010010010000111011101000000100111001110110001011212111111121122221121212111121122121122222111111212111111121111221111111111111111111111111", "positions_angstrom": [[3.458, 1.288, 9.917], [4.858, 1.587, 7.556], [4.013, 7.711, 10.001], [4.294, 5.002, 6.635], [9.455, 1.848, 13.362], [3.255, 1.658, 11.481], [3.593, 0.441, 16.505], [9.667, 4.363, 6.039], [8.791, 8.791, 8.182], [2.526, 3.117, 11.542], [9.619, 6.216, 7.702], [8.195, 3.984, 6.66], [4.586, 6.448, 10.856], [8.882, 0.385, 5.088], [7.023, 5.058, 6.304], [6.015, 3.705, 9.673], [2.601, 3.229, 5.823], [2.417, 0.532, 12.273], [8.856, 3.284, 13.727], [2.325, 1.642, 5.924], [6.6, 6.292, 12.547], [7.65, 1.052, 5.934], [2.524, 10.008, 17.258], [9.894, 7.629, 8.439], [7.083, 0.038, 11.215], [5.708, 5.776, 6.892], [1.197, 8.036, 6.163], [1.434, 5.518, 10.755], [0.794, 8.129, 7.76], [0.125, 5.529, 6.609], [4.946, 8.988, 10.483], [8.999, 10.402, 8.188], [2.305, 1.253, 7.527], [1.176, 7.62, 12.405], [0.942, 1.291, 5.181], [7.701, 0.554, 7.486], [5.988, 5.991, 8.479], [3.509, 1.893, 8.434], [7.677, 2.443, 11.369], [8.812, 7.218, 12.754], [4.783, 5.8, 12.358], [0.524, 9.231, 5.31], [6.324, 9.114, 11.33], [1.198, 7.139, 10.852], [0.452, 1.872, 14.158], [8.339, 3.732, 8.257], [1.973, 4.582, 11.978], [3.242, 3.494, 8.443], [4.696, 9.592, 7.0], [5.389, 7.23, 6.23], [7.774, 2.646, 5.881], [4.857, 0.524, 6.299], [4.173, 8.086, 6.908], [7.957, 5.532, 10.385], [3.883, 7.493, 8.401], [3.593, 0.827, 5.315], [7.104, 4.762, 9.172], [2.462, 7.988, 10.339], [7.814, 6.693, 11.535], [1.544, 5.079, 7.269], [6.196, 0.616, 5.4], [9.623, 1.022, 12.005], [4.657, 6.908, 13.625], [10.306, 7.465, 10.028], [0.556, 6.672, 5.542], [9.098, 0.601, 9.628], [3.128, 5.436, 12.728], [10.387, 0.167, 5.668], [2.803, 8.039, 6.047], [2.924, 4.26, 7.038], [8.334, 1.047, 10.96], [10.269, 0.291, 7.278], [4.94, 2.645, 20.595], [8.464, 1.051, 21.072], [6.038, 4.398, 22.088], [5.402, 6.931, 15.989], [1.764, 6.144, 23.065], [4.967, 6.151, 20.655], [4.191, 1.864, 17.165], [1.805, 6.265, 19.207], [8.832, 7.901, 18.996], [6.506, 7.407, 14.346], [3.076, 0.765, 14.976], [8.51, 7.66, 21.047], [9.449, 0.895, 22.843], [7.274, 2.617, 19.369], [9.787, 2.635, 19.113], [6.037, 0.897, 22.096], [8.235, 2.645, 23.19], [3.093, 7.896, 23.027], [6.926, 6.15, 21.47], [9.281, 1.374, 16.72], [2.628, 4.175, 15.325], [1.764, 9.641, 23.069], [4.042, 7.909, 21.193], [6.927, 2.646, 21.471], [1.279, 2.312, 19.46], [8.233, 6.14, 23.186], [0.256, 5.029, 19.416], [0.45, 7.939, 19.157], [7.362, 8.026, 10.74], [8.425, 0.94, 14.307], [9.45, 4.396, 22.83], [1.673, 2.734, 17.618], [8.492, 2.899, 15.686], [3.089, 0.893, 23.016], [0.012, 2.637, 22.127], [2.856, 0.912, 19.48], [6.927, 9.647, 21.474], [8.44, 4.35, 21.082], [2.506, 6.175, 21.187], [8.232, 9.641, 23.196], [0.011, 6.143, 22.13], [0.011, 9.641, 22.138], [6.036, 7.897, 22.097], [0.724, 4.39, 23.903], [4.012, 4.407, 21.179], [4.011, 0.896, 21.187], [6.111, 2.551, 17.673], [8.914, 4.443, 19.093], [3.155, 3.982, 17.326], [6.89, 7.95, 17.938], [9.449, 7.896, 22.839], [9.243, 10.107, 15.748], [3.091, 4.397, 23.015], [3.104, 7.926, 19.315], [0.312, 0.421, 19.337], [2.508, 9.593, 21.201], [6.121, 9.051, 12.972], [7.758, 6.128, 15.412], [6.687, 6.003, 17.276], [5.007, 9.671, 20.596], [0.723, 0.896, 23.912], [8.772, 0.832, 18.952], [7.378, 5.937, 19.393], [2.412, 5.923, 17.277], [2.984, 4.412, 19.326], [1.763, 2.642, 23.063], [0.722, 7.89, 23.91], [7.895, 9.61, 19.71], [1.886, 9.59, 19.154], [7.771, 4.002, 17.273], [0.277, 7.016, 15.103], [2.43, 2.703, 21.202], [9.266, 9.407, 17.575], [0.242, 9.638, 14.347], [9.562, 5.97, 15.931], [5.22, 4.435, 17.515], [10.341, 7.854, 13.528], [0.802, 4.461, 13.076], [6.543, 2.36, 15.673], [2.826, 6.523, 14.995], [9.04, 6.26, 17.668], [1.638, 0.397, 13.887], [0.986, 3.68, 14.691], [6.453, 9.478, 17.084], [5.859, 0.704, 14.046], [5.284, 4.264, 12.506], [5.959, 3.076, 11.354], [6.912, 0.609, 17.8], [4.807, 1.7, 12.074], [10.144, 4.21, 15.869], [4.962, 10.064, 16.122], [7.445, 9.174, 15.394]]}, "structure_after_r2SCAN": {"cell_angstrom": [10.5, 10.5, 29.0], "elements": "O O Si O Si Si Si O O O O Si O O O O O O O Si O Si O Si O Si Si O O Si O Si O O O O O Si O O Si O Si Si O O Si O O O O Si Si O O O Si O Si O O O O O O O O Si O Si Si O O O O O Hf O O Hf Hf Hf O O Hf O O O O O Hf O O Hf Hf Hf Hf O O O O O Hf O Hf O O O Hf O O O O O O O Hf Hf Hf Hf Hf O Hf Hf O O O O O O Hf O O Hf O O O Hf O O Hf O O O O O Ga O Ga O O Pr O Ga Ga Ga Pr O Ga O O O O O", "tags": "10101110010010010110101010010010010000111011101000000100111001110110001011212111111121122221121212111121122121122222111111212111111121111221111111111111111111111111", "positions_angstrom": [[3.438, 1.247, 9.898], [4.858, 1.587, 7.556], [3.865, 7.583, 10.001], [4.294, 5.002, 6.635], [9.122, 1.564, 13.337], [3.068, 1.526, 11.455], [3.201, 0.038, 16.417], [9.667, 4.363, 6.039], [8.791, 8.791, 8.182], [2.28, 2.949, 11.491], [9.619, 6.216, 7.702], [8.195, 3.984, 6.66], [4.362, 6.249, 10.782], [8.882, 0.385, 5.088], [7.023, 5.058, 6.304], [5.958, 3.625, 9.642], [2.601, 3.229, 5.823], [2.184, 0.381, 12.176], [8.544, 3.01, 13.703], [2.325, 1.642, 5.924], [6.367, 6.152, 12.501], [7.65, 1.052, 5.934], [2.096, 9.627, 17.143], [9.894, 7.629, 8.439], [6.888, -0.124, 10.944], [5.708, 5.776, 6.892], [1.197, 8.036, 6.163], [1.23, 5.377, 10.735], [0.794, 8.129, 7.76], [0.125, 5.529, 6.609], [4.759, 8.837, 10.548], [8.999, 10.402, 8.188], [2.305, 1.253, 7.527], [1.022, 7.428, 12.441], [0.942, 1.291, 5.181], [7.701, 0.554, 7.486], [5.988, 5.991, 8.479], [3.509, 1.893, 8.434], [7.493, 2.258, 11.37], [8.617, 7.008, 12.775], [4.533, 5.646, 12.294], [0.524, 9.231, 5.31], [6.188, 8.971, 11.284], [1.057, 6.999, 10.87], [0.139, 1.615, 14.098], [8.339, 3.732, 8.257], [1.717, 4.398, 11.945], [3.242, 3.494, 8.443], [4.696, 9.592, 7.0], [5.389, 7.23, 6.23], [7.774, 2.646, 5.881], [4.857, 0.524, 6.299], [4.173, 8.086, 6.908], [7.881, 5.387, 10.42], [3.883, 7.493, 8.401], [3.593, 0.827, 5.315], [7.053, 4.69, 9.163], [2.312, 7.835, 10.331], [7.636, 6.533, 11.547], [1.544, 5.079, 7.269], [6.196, 0.616, 5.4], [9.344, 0.704, 12.018], [4.371, 6.811, 13.502], [10.213, 7.43, 10.033], [0.556, 6.672, 5.542], [9.074, 0.604, 9.617], [2.898, 5.21, 12.711], [10.387, 0.167, 5.668], [2.803, 8.039, 6.047], [2.924, 4.26, 7.038], [8.149, 0.882, 10.891], [10.269, 0.291, 7.278], [4.499, 2.215, 20.485], [8.011, 0.647, 20.989], [5.579, 3.967, 21.994], [5.01, 6.54, 15.882], [1.304, 5.713, 22.971], [4.503, 5.715, 20.564], [3.804, 1.458, 17.063], [1.375, 5.868, 19.108], [8.438, 7.542, 18.911], [6.21, 7.182, 14.306], [2.765, 0.37, 14.863], [8.049, 7.242, 20.947], [8.989, 0.464, 22.749], [6.864, 2.241, 19.286], [9.396, 2.264, 19.052], [5.577, 0.466, 22.002], [7.775, 2.214, 23.096], [2.634, 7.465, 22.933], [6.467, 5.719, 21.376], [8.891, 1.044, 16.694], [2.285, 3.83, 15.223], [1.304, 9.21, 22.975], [3.588, 7.479, 21.103], [6.467, 2.216, 21.377], [0.898, 1.938, 19.33], [7.773, 5.709, 23.092], [-0.202, 4.687, 19.345], [0.038, 7.549, 19.066], [7.212, 7.856, 10.729], [8.093, 0.665, 14.282], [8.991, 3.965, 22.736], [1.265, 2.308, 17.468], [8.14, 2.579, 15.642], [2.63, 0.463, 22.922], [-0.448, 2.207, 22.033], [2.452, 0.498, 19.367], [6.467, 9.217, 21.38], [7.98, 3.944, 21.002], [2.054, 5.745, 21.09], [7.772, 9.211, 23.102], [-0.448, 5.712, 22.036], [-0.449, 9.21, 22.044], [5.576, 7.466, 22.003], [0.264, 3.96, 23.809], [3.552, 3.969, 21.088], [3.56, 0.466, 21.099], [5.702, 2.187, 17.591], [8.48, 4.053, 19.027], [2.741, 3.585, 17.22], [6.501, 7.567, 17.842], [8.989, 7.465, 22.745], [8.902, 9.805, 15.698], [2.632, 3.966, 22.921], [2.675, 7.524, 19.219], [-0.097, 0.037, 19.263], [2.06, 9.18, 21.107], [6.027, 8.929, 12.924], [7.413, 5.841, 15.337], [6.287, 5.623, 17.19], [4.563, 9.238, 20.498], [0.264, 0.465, 23.818], [8.376, 0.461, 18.885], [6.893, 5.496, 19.295], [2.022, 5.518, 17.212], [2.484, 3.922, 19.241], [1.303, 2.212, 22.969], [0.263, 7.459, 23.816], [7.467, 9.225, 19.63], [1.464, 9.197, 19.051], [7.363, 3.651, 17.198], [0.005, 6.729, 15.106], [2.003, 2.252, 21.125], [8.883, 9.059, 17.511], [-0.07, 9.398, 14.295], [9.219, 5.692, 15.872], [4.792, 4.048, 17.435], [10.146, 7.619, 13.535], [0.517, 4.277, 13.012], [6.177, 2.038, 15.602], [2.592, 6.183, 14.945], [8.617, 5.903, 17.604], [1.314, 0.157, 13.744], [0.606, 3.434, 14.603], [6.071, 9.115, 17.031], [5.408, 0.438, 14.057], [5.081, 4.128, 12.442], [5.801, 2.944, 11.319], [6.507, 0.249, 17.719], [4.591, 1.574, 12.127], [9.782, 3.926, 15.821], [4.567, 9.646, 16.057], [7.098, 8.876, 15.372]]}, "notes_on_the_results": {"known_limit": "Where our DFT code holds a lanthanide's 4f shell in the core, it uses pslibrary's PAW files with an added f projector. That projector was set by agreement with VASP, so a repeat in VASP isn't wholly independent. "}, "run_times": ["melt and quench of 2 cells with the learned potential PET-MAD, 64 runs (164 atoms): 2,189 to 5,315 s each on 4 vCPUs (AMD EPYC, Intel Xeon).", "r²SCAN relaxation in our DFT code, 127 runs (164 atoms): 112 to 1,288 s each on 16 vCPUs (AMD EPYC, Intel Xeon).", "HSE06 single point in our DFT code, 4 runs (164 atoms): 423 to 804 s each on 16 vCPUs (AMD EPYC, Intel Xeon).", "r²SCAN relaxation in our DFT code (164 atoms): 599 s on 16 vCPUs (AMD EPYC)."]}